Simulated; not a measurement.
{"formula": "SiC", "space_group": "P6_3mc", "property": "point defect", "of": {"defect": "Ti on Si's site", "site": ["Si", "2b", "1/3", "2/3", 0.3751]}, "method": {"name": "HSE06 supercell at one k-point, with the atoms relaxed from where r²SCAN left them after a search in PBEsol, and corrected for its size, with r²SCAN's changes of energy in a larger supercell of 304 atoms", "program": "VASP 6.6.1, with our DFT code for the band gap and the permittivities, and pydefect 0.10.1 for the correction", "known_error": "This sort of defect wasn't checked systematically, but donors' levels deeper than 0.1 eV were 0.3 eV from measured ones on average, and anion vacancies' 0.5 eV; those tests had no larger supercell and no relaxation in the hybrid."}, "notes": ["Where Ti has a partly filled d or f shell, its levels are less sure, since its starting structures and spins are r²SCAN's, and a hybrid too can misplace such a shell.", "An electron that might trap itself beside it wasn't sought. Only the nearest neighbours are listed, so longer bonds may be left out. An element's sites are numbered in the order in which the structure lists them.", "The remaining notes are on the crystal's structure and ground state.", "The gap in r²SCAN is typically 20 to 30% too narrow, by our tests."], "caution": "Some of these results are doubtful; see the notes after them.", "structure": {"cell": {"a": 3.079, "c": 20.137}, "sites": [["Si", "2a", 0, 0, 0], ["Si", "2b", "1/3", "2/3", 0.1249], ["Si", "2b", "1/3", "2/3", 0.3751], ["Si", "2b", "1/3", "2/3", 0.75], ["C", "2a", 0, 0, 0.0938], ["C", "2b", "1/3", "2/3", 0.2186], ["C", "2b", "1/3", "2/3", 0.4688], ["C", "2b", "1/3", "2/3", 0.844]], "relaxed_in": "r²SCAN", "starting_structure": "a measured one from the Crystallography Open Database"}, "values": {"host_band_gap_eV": 2.66, "stable_charges": [0], "transition_levels": []}, "ground_state": {"method": "r²SCAN", "program": "our DFT code", "energy_above_hull_meV_per_atom": 0, "magnetic_order": "none"}, "notes_on_the_results": {"notes": ["Charges from +2 to −2 were calculated, in a supercell of 144 atoms whose images lie 9.2 Å apart. There, at one mean-value k-point, away from Γ, VASP relaxed 48 defect structures with PBEsol, and then, with r²SCAN, the best at each charge that the defect held. A relaxation stops, often at its first step in the second functional, once it is predicted to gain under 4 meV more in the first or 8 meV in the second, and that gain is counted. One that runs out of steps may have up to 50 meV left. The size correction (after Kumagai and Oba) uses a static permittivity of 9.8 to 10.1 by axis. Each of three sites of Si had its own search through the charges. The numbers here are for the site Si3, on which the defect costs least in r²SCAN, to within 0.1 eV, in mid-gap. Of the four sites that Si has, only three were calculated.", "VASP then relaxed the perfect cell and two of the defect's structures in HSE06, on the same lattice. The perfect cell's atoms hardly moved. The valence-band top is the perfect cell's highest level, moved by r²SCAN's step from its k-point to the true top, and the gap of 2.7 eV is HSE06's by our DFT code.", "With r²SCAN, VASP also relaxed the states that are stable or nearly so in a larger supercell, of 304 atoms whose images lie 13.4 Å apart, and corrected them likewise. That changed their energies by +0.11 eV at 0. HSE06 wasn't run in that cell, and its energies at those charges are given the same changes.", "The defect is neutral at every Fermi level, with no level found in the gap. No positive state was found to be stable in the gap. No negative state was found to be stable in the gap (though the crossing (0/−1) lies only 0.32 eV inside the conduction band).", "Counting from the valence-band top, the study from r²SCAN's energies, in the same gap, has no level in the gap.", "At a charge of 0, it has 4 C at 1.98 to 2.02 Å, where Si had 4 C at 1.89 Å.", "The defect's own relaxation in HSE06 gained 0.00 eV at 0 and 0.01 eV at −1.", "The levels on the other sites are only for information, and are from r²SCAN's energies in the first supercell, counted from HSE06's valence-band top. On Si2 it costs 0.09 eV more in mid-gap, and has no level in the gap. On Si4 it costs 0.10 eV more in mid-gap, and has no level in the gap.", "HSE06 often makes so wide a gap too narrow, by a few tenths of an eV or, in the widest, by over 2 eV, so levels may lie further from one edge or both than is given, and one just inside the true gap may be missed.", "The remaining notes are on the crystal's structure and ground state.", "One structure of this formula that might lie lower, SiC (a second form in space group R3m, with 98 atoms in its primitive cell), went uncalculated, so the energy above the hull may be too low."]}, "run_times": {"this_property": ["Our DFT code, r²SCAN single point (16 atoms, 128 k-points): 8 s on 4 vCPUs (AMD EPYC).", "Our DFT code, HSE06 single point (16 atoms, 128 k-points): 29 s on 16 vCPUs (AMD EPYC).", "Our DFT code, r²SCAN single point with band energies (16 atoms, 200 k-points, bands at 4 k-points): 8 s on 4 vCPUs (AMD EPYC).", "Our DFT code, r²SCAN DFPT Γ-point phonons, permittivity and Born charges with their ground state (16 atoms, 128 k-points, further k-points of its own for the field's response): 30 s on 16 vCPUs (AMD EPYC).", "pydefect, finite-size charge corrections, 56 runs: 2 to 13 s each on 4 vCPUs, summing to 3.3 min.", "Its runs, timed or not, include those on the perfect crystal, and the semilocal search for the defect's structures."]}}